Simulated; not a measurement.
{"material": "I4/mmm WSi₂(001) on Cmmm Ta₅B₆(010)", "family": "joints between two conductors", "design": {"substrate": "Ta5B6", "film": "WSi2", "fit": 1}, "method": "One abrupt interface between two stoichiometric slabs in vacuum, at 0 K, with the film strained to the substrate. Indices are on the axes of each space group's standard setting. Each crystal was relaxed beforehand in r²SCAN+rVV10 in VASP. The learned potential PET-MAD ranked its faces and endings, and with D3 chose the arrangement, and but for magnetic metals and some other magnets set the film's thinning and inner displacements and each slab's far face, which DFT holds as they are. r²SCAN+rVV10 in our DFT code (PAW, 480 eV, dipole correction) relaxed up to 6 Å on each side of the interface, and the same atoms of each slab alone, for up to three pairs of endings. The values are those of the pair with the highest work of separation less the cost of its two cuts, which is the potential's less what the bare slabs gain in DFT. A further search with PET-MAD and D3 then tried Ta₅B₆(010) with further endings. Its best pair of endings was relaxed in the same way, with its next if that was within 0.5 J/m², unless the potential put them over 1.5 J/m² behind the first search's best. They're ranked against single points of the first search's leading pair on that build, whose relaxed bare film they use where they share it. In that ranking the cuts' costs are from the bare slabs' DFT energies. Any lead of under 0.4 J/m² then counts as a tie, as does one against a further pair that rests on the cost of a slab whose two faces are unlike.", "check_against_measurements": {"summary": "The works were compared with published values for 30 pairs. The 6 pairs of solid elements, whose values rest on estimated surface energies, were 0.27 J/m² off (root mean square), but the 24 of a metal on a carbide, nitride or boride, mostly measured as liquid drops and then raised by 28% (the median by which the solid metals' calculated surface energies exceed their liquids' measured surface tensions), were 1.3 J/m² too high on average, and their differences hardly beat predicting none (1.15 against 1.26 J/m²). The work functions of 41 faces, nearly all of elements, were 0.31 eV off, and 0.11 eV too low on average. Works between other compounds, and the distance, are unchecked. About a fifth of the library was added after this comparison: most of its magnets, ordered alloys and semimetals, every crystal of over 24 atoms, and those with Pr, Nd or a noble gas.", "properties": {"work of separation": {"bar": "missed, with an error in a change of 1.18 J/m², against a bar of 0.45 and 1.44 for predicting no change", "least_change_taken_as_resolved": "1.45 J/m²"}, "contact potential": {"bar": "missed, with an error in a change of 0.41 eV, against a bar of 0.30 and 0.82 for predicting no change", "least_change_taken_as_resolved": "0.45 eV"}}}, "warnings": ["Nothing tests how far the two crystals would react in time, or whether this interface could be grown. Other faces, endings or oxygen contents can give very different values."], "caution": "Some of these results are doubtful; see the notes after them.", "substrate": {"formula": "Ta5B6", "space_group": "Cmmm", "lattice_lengths_A": [3.14, 22.601, 3.281], "face": "(010)", "cells_in_the_ending": 1, "outer_planes_before_relaxing": "Ta, B at 0.7 Å, B at 1.8 Å, Ta at 2.5 Å", "on_the_relaxed_bare_face": "each element's outermost atom lies at a depth of 0.0 Å for Ta and 0.7 Å for B", "bare_work_function_eV": 4.34}, "film": {"formula": "WSi2", "space_group": "I4/mmm", "lattice_lengths_A": [3.204, 3.204, 7.795], "face": "(001)", "cells_in_the_ending": 1, "outer_planes_before_relaxing": "Si, W at 1.3 Å, Si at 2.6 Å", "on_the_relaxed_bare_face": "each element's outermost atom lies at a depth of 0.0 Å for Si and 1.2 Å for W", "note": "The lattice lengths are the unstrained crystal's, and the bare levels the strained film's.", "bare_work_function_eV": 4.59}, "fit": "1 cell of WSi₂(001) on 1 of Ta₅B₆(010), with [010] along [100], in 10.3 Å² and 31 atoms; the film is strained by +2.4% and −2.0% in the plane and +0.0% along its normal", "values": {"work_of_separation_J_per_m2": 5.03, "shortest_distance_across_A": 2.31, "contact_potential_eV": 0.25}, "standard_errors": {"work_of_separation_J_per_m2": 0.43, "contact_potential_eV": 0.53, "shortest_distance_across_A": 0.19}, "definitions": {"work_of_separation_J_per_m2": "The energy to part the interface into two relaxed slabs, with the film still strained.", "shortest_distance_across_A": "The shortest distance between an atom of the substrate and one of the film.", "contact_potential_eV": "The film's work function less the substrate's, on the bare faces that join.", "standard_errors": "Rough allowances for tied endings, a field in a slab, charge in r²SCAN's bands or a semimetal's gap on the k-mesh. They aren't statistical, and leave out the method's own error."}, "search": ["the learned potential PET-MAD, with D3's dispersion, relaxed 30 placings of 3 pairs of endings in its first search and 32 more in its further one, and has a work of separation of 5.24 J/m² for the reported placing", "Ta₅B₆ ends, before relaxing and in one cell of its face, in Ta, B at 0.7 Å, B at 1.8 Å, Ta at 2.5 Å", "WSi₂ ends, before relaxing and in one cell of its face, in Si, W at 1.3 Å, Si at 2.6 Å"], "other_endings": ["in the same functional, on the earlier build, with Ta₅B₆ ending in B, Ta at 0.7 Å, Ta at 2.5 Å, which ranks 0.09 J/m² behind: contact potential −0.35 eV and work of separation 4.31 J/m², with a bare work function of 4.94 eV for Ta₅B₆ and Si–B nearest across (its joined cell's furthest atom, of B, moved 0.33 Å)", "in the same DFT with Ta₅B₆ ending in Ta, B at 0.7 Å, B at 1.7 Å, Ta at 2.6 Å, which ranks 0.15 J/m² behind: contact potential +0.28 eV and work of separation 4.88 J/m², with a bare work function of 4.31 eV for Ta₅B₆ and Si–B nearest across (its joined cell's furthest atom, of Si, moved 0.09 Å)", "in the same functional, on the earlier build, with Ta₅B₆ ending in B, Ta at 0.9 Å, B at 1.8 Å, B at 2.8 Å, which ranks 0.28 J/m² behind: contact potential −0.81 eV and work of separation 4.30 J/m², with a bare work function of 5.40 eV for Ta₅B₆ and Si–Ta nearest across (its joined cell's furthest atom, of B, moved 0.17 Å)", "in the same functional, on the earlier build, with Ta₅B₆ ending in B, Ta at 0.7 Å, Ta at 2.5 Å, in a second arrangement of those planes, which ranks 0.39 J/m² behind: contact potential −0.32 eV and work of separation 4.16 J/m², with a bare work function of 4.91 eV for Ta₅B₆ and Si–B nearest across (its joined cell's furthest atom, of B, moved 0.32 Å)"], "bonding": "shortest distance across 2.31 Å (Si–B, the film's atom first); contacts within 1.17 times their covalent radii and 0.7 Å of both atoms' shortest: Si–Ta 38.8 per nm² at 2.73–2.74 Å, W–Ta 9.7 per nm² at 2.87 Å", "structure": {"cell_A": [[3.14, 0.0, 0.0], [0.0, 3.281, 0.0], [0.0, 0.0, 46.08]], "symbols": "Ta B B Ta B B Ta Ta B B Ta Ta B B Ta B B Ta Ta B B Ta Si W Si Si W Si Si W Si", "substrate_atoms": 22, "positions_from_the_learned_potential_A": [[1.57, 0.0, 6.74], [0.0, 1.64, 7.47], [1.57, 1.64, 8.39], [3.14, 3.28, 9.32], [1.57, 1.64, 10.2], [3.14, 1.64, 11.17], [1.57, 0.0, 11.89], [0.0, 1.64, 13.69], [1.57, 0.0, 14.42], [0.0, 0.0, 15.48], [1.57, 1.64, 16.21], [0.0, 0.0, 18.01], [1.57, 1.64, 18.73], [0.0, 1.64, 19.7], [1.57, 0.0, 20.6], [0.0, 1.64, 21.5], [1.57, 1.64, 22.47], [0.0, 3.28, 23.17], [1.57, 1.64, 24.99], [3.14, 0.0, 25.71], [1.57, 0.0, 26.76], [0.0, 1.64, 27.46], [1.58, 0.0, 39.34], [0.0, 1.64, 38.06], [1.57, 0.0, 36.81], [3.14, 1.64, 35.51], [1.57, 0.0, 34.22], [0.0, 1.64, 32.93], [1.57, 0.0, 31.6], [0.0, 1.64, 30.36], [1.57, 3.28, 29.01]], "relaxed_positions_A": [[1.57, 0.0, 6.74], [0.0, 1.64, 7.47], [1.57, 1.64, 8.39], [3.14, 3.28, 9.32], [1.57, 1.64, 10.2], [3.14, 1.64, 11.17], [1.57, 0.0, 11.89], [0.0, 1.64, 13.69], [1.57, 0.0, 14.42], [0.0, 0.0, 15.48], [1.57, 1.64, 16.21], [0.0, 0.0, 18.01], [1.57, 1.64, 18.73], [0.0, 1.64, 19.7], [1.57, 0.0, 20.6], [0.0, 1.64, 21.5], [1.57, 1.64, 22.47], [0.0, 3.28, 23.18], [1.57, 1.64, 24.99], [3.14, 0.0, 25.73], [1.57, 0.0, 26.73], [0.0, 1.64, 27.52], [1.57, -0.0, 39.43], [-0.0, 1.64, 38.15], [1.57, -0.0, 36.91], [3.14, 1.64, 35.6], [1.57, 0.0, 34.32], [-0.0, 1.64, 33.02], [1.57, 0.0, 31.68], [0.0, 1.64, 30.39], [1.57, 3.28, 29.04]], "largest_force_eV_per_A": 0.028}, "notes_on_the_results": {"warnings": ["Another arrangement ties with the reported one, so its values could have come first.", "The comparison with measurements was made on an earlier build than this pair's runs, and wasn't repeated on theirs."]}, "run_times": ["structure search with the learned potential PET-MAD and D3 (31 atoms): 58 s on 16 vCPUs (Intel Xeon).", "r²SCAN+rVV10 relaxation of a slab in our DFT code, 7 runs (9 to 31 atoms): 18 to 247 s each on 16 vCPUs (AMD EPYC, Intel Xeon).", "r²SCAN+rVV10 single point of a slab in our DFT code, 7 runs (9 to 31 atoms): 12 to 117 s each on 16 vCPUs (AMD EPYC, Intel Xeon).", "structure search with the learned potential PET-MAD and D3 (31 atoms): 85 s on 16 vCPUs (Intel Xeon).", "r²SCAN+rVV10 single point of a slab in our DFT code, 7 runs (9 to 31 atoms): 7 to 188 s each on 8 vCPUs (AMD EPYC, Intel Xeon).", "r²SCAN+rVV10 relaxation of a slab in our DFT code, 4 runs (22 to 31 atoms): 40 to 105 s each on 8 vCPUs (AMD EPYC, Intel Xeon).", "energies of bare slabs, with their faces cut and relaxed, in the learned potential PET-MAD with D3, 2 runs (22 atoms): 19 to 21 s each on 4 vCPUs (AMD EPYC)."]}